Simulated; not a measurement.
{"formula": "Mo2AlSi3", "space_group": "P1", "property": "electric field gradients and quadrupole couplings", "method": {"name": "r²SCAN", "program": "dft", "known_error": "In our tests on 74 crystals, 83 quadrupole couplings of various elements lay typically 10% from the measured ones, and within 25% four times in five, though small ones can be far off."}, "notes": ["The gradients are for atoms at rest. Vzz is the tensor's principal value of largest size. A coupling is the size of eQVzz/h, for the isotope's tabulated quadrupole moment Q (Stone, IAEA, INDC(NDS)-0833, 2021). A site's number counts its element's sites in the structure's order."], "caution": "Some of these results are doubtful; see the notes after them.", "values": {"sites": {"Mo1": {"Vzz_1e21_V_per_m2": -4.26, "asymmetry": 0.49, "isotope": "95Mo", "quadrupole_coupling_size_MHz": 2.27, "highest_NQR_line_MHz": 0.652}, "Mo2": {"Vzz_1e21_V_per_m2": -5.64, "asymmetry": 0.32, "isotope": "95Mo", "quadrupole_coupling_size_MHz": 3.0, "highest_NQR_line_MHz": 0.883}, "Mo3": {"Vzz_1e21_V_per_m2": -3.54, "asymmetry": 0.48, "isotope": "95Mo", "quadrupole_coupling_size_MHz": 1.88, "highest_NQR_line_MHz": 0.542}, "Mo4": {"Vzz_1e21_V_per_m2": -6.69, "asymmetry": 0.46, "isotope": "95Mo", "quadrupole_coupling_size_MHz": 3.56, "highest_NQR_line_MHz": 1.03}, "Mo5": {"Vzz_1e21_V_per_m2": -5.15, "asymmetry": 0.53, "isotope": "95Mo", "quadrupole_coupling_size_MHz": 2.74, "highest_NQR_line_MHz": 0.783}, "Mo6": {"Vzz_1e21_V_per_m2": -6.36, "asymmetry": 0.5, "isotope": "95Mo", "quadrupole_coupling_size_MHz": 3.39, "highest_NQR_line_MHz": 0.972}, "Al1": {"Vzz_1e21_V_per_m2": -1.44, "asymmetry": 0.49, "Vzz_axis": "at 80° to its shortest bond (to Si)", "isotope": "27Al", "quadrupole_coupling_size_MHz": 5.11, "highest_NQR_line_MHz": 1.47}, "Al2": {"Vzz_1e21_V_per_m2": -1.25, "asymmetry": 0.43, "Vzz_axis": "at 72° to its shortest bond (to Si)", "isotope": "27Al", "quadrupole_coupling_size_MHz": 4.44, "highest_NQR_line_MHz": 1.29}, "Al3": {"Vzz_1e21_V_per_m2": -1.35, "asymmetry": 0.43, "Vzz_axis": "at 83° to its shortest bond (to Si)", "isotope": "27Al", "quadrupole_coupling_size_MHz": 4.78, "highest_NQR_line_MHz": 1.39}, "Si1": {"Vzz_1e21_V_per_m2": -2.88, "asymmetry": 0.43}, "Si2": {"Vzz_1e21_V_per_m2": 1.45, "asymmetry": 0.96}, "Si3": {"Vzz_1e21_V_per_m2": -2.44, "asymmetry": 0.99}, "Si4": {"Vzz_1e21_V_per_m2": -2.61, "asymmetry": 0.14}, "Si5": {"Vzz_1e21_V_per_m2": -1.92, "asymmetry": 0.52}, "Si6": {"Vzz_1e21_V_per_m2": -3.14, "asymmetry": 0.42}, "Si7": {"Vzz_1e21_V_per_m2": -2.98, "asymmetry": 0.37}, "Si8": {"Vzz_1e21_V_per_m2": -2.44, "asymmetry": 0.06}, "Si9": {"Vzz_1e21_V_per_m2": -1.76, "asymmetry": 0.78}}}, "structure": {"cell": {"a": 4.665, "b": 4.674, "c": 13.067, "alpha": 90.03, "beta": 90.16, "gamma": 119.89}, "sites": [["Mo", "1a", 0, 0, 0], ["Mo", "1a", 0.0012, 0.0063, 0.5061], ["Mo", "1a", 0.4963, 0.4967, 0.8423], ["Mo", "1a", 0.4989, 0.4986, 0.3431], ["Mo", "1a", 0.9958, 0.502, 0.6728], ["Mo", "1a", 0.9958, 0.4979, 0.1662], ["Al", "1a", 0.1732, 0.8373, 0.336], ["Al", "1a", 0.6589, 0.8382, 0.6727], ["Al", "1a", 0.6612, 0.8374, 0.1736], ["Si", "1a", 0.1755, 0.8392, 0.836], ["Si", "1a", 0.3317, 0.1687, 0.1714], ["Si", "1a", 0.3339, 0.1709, 0.6714], ["Si", "1a", 0.3375, 0.6812, 0.0045], ["Si", "1a", 0.3367, 0.6828, 0.5052], ["Si", "1a", 0.656, 0.3193, 0.0066], ["Si", "1a", 0.6615, 0.3246, 0.5056], ["Si", "1a", 0.8203, 0.1656, 0.839], ["Si", "1a", 0.8296, 0.1698, 0.339]], "relaxed_in": "r²SCAN", "starting_structure": "a guess, made by putting other elements into another crystal's structure, and relaxing or resizing it with learned potentials"}, "ground_state": {"method": "r²SCAN", "program": "dft", "energy_above_hull_meV_per_atom": 0, "magnetic_order": "none"}, "notes_on_the_results": {"notes": ["By Löwdin's projections, Al1's p orbital along the axis of Vzz holds 0.79 electrons, and the two across it 0.70 each on average; Al2's p orbital along the axis of Vzz holds 0.78 electrons, and the two across it 0.71 each on average; Al3's p orbital along the axis of Vzz holds 0.79 electrons, and the two across it 0.70 each on average. These counts move charge from anions to cations, so they compare only between sites with like neighbours, and to about 0.03 electron. In our tests an imbalance of under 0.2 electron followed the gradient poorly.", "At Mo1, Mo2, Mo3, Mo4, Mo5, Mo6, Si1, Si2, Si3, Si4, Si5, Si6, Si7, Si8 and Si9, a coarser mesh of k-points may change the gradient by up to a quarter, or by 0.04 × 10²¹ V/m² where it is small.", "Where the asymmetry is near 1, Vzz's sign and axis say little."]}, "run_times": {"this_property": ["r²SCAN single point with electric field gradients, 2 runs (18 atoms): 26 s (396 k-points) and 65 s (896 k-points) on 16 vCPUs (AMD EPYC).", "r²SCAN single point (18 atoms, 396 k-points): 44 s on 16 vCPUs (AMD EPYC).", "Together these used 36 vCPU-minutes."]}}